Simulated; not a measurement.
{"formula": "NaCrGeSe3", "space_group": "P2_1/m", "property": "relaxed structure and formation energy", "method": {"name": "r²SCAN+rVV10", "program": "dft", "known_error": "On layered crystals in our tests, it missed measured formation enthalpies by 0.08 eV per atom and volumes by 1.9% on average. Its competing phases and elements may have used any of our builds. Put on one zero, their energies agreed within 0.13 meV per atom in nine of ten, but about one magnetic run in fifty ended in another state."}, "notes": ["A learned potential took the relaxation's first steps, and DFT finished it. No distortion of lower symmetry was looked for, except any that an order of spins or orbitals brings, so the crystal may be unstable against one.", "The hull is built from a list of measured and predicted phases of these elements, in the same method. Most of those were relaxed by a learned potential and then loosely by DFT, which in a few left the potential's cell as it was.", "In our tests the cohesive energies of 22 transition metals missed by 0.4 eV per atom on average, and a compound carries its elements' errors in proportion.", "A label such as Se1 counts that element's sites, in the structure's order.", "Our list of phases has no other structure of this formula, so none was compared.", "Without a U, the gap in r²SCAN+rVV10 of a compound with moments on an open d shell can be several times too narrow.", "r²SCAN+rVV10 can choose the wrong magnetic order, or give one to a crystal that really has none."], "caution": "Some of these results are doubtful; see the notes after them.", "values": {"formation_energy_eV_per_atom": -0.8, "energy_above_hull_meV_per_atom": 17, "cohesive_energy_eV_per_atom": 3.64, "band_gap_eV": 0.85, "gap_is_direct": false, "least_direct_gap_eV": 1.04, "density_g_per_cm3": 4.7, "volume_Å3_per_atom": 22.63, "magnetic_order": "ferromagnetic", "kind_of_order_is_decided_in_this_method": false, "net_moment_μB_per_formula_unit": 3.0, "dimensions_of_bonding": 2, "is_polar": false, "nearest_neighbours_Å": {"Ge–Se": 2.49, "Cr–Se": 2.55, "Na–Se": 2.89}, "neighbours": {"Na": "6 Se at 2.89 to 3.09 Å [NaSe₆ octahedron, angles 75 to 106°]", "Cr": "6 Se (1 at 2.55, 4 at 2.56 and 1 at 2.59 Å) [CrSe₆ octahedron, angles 86 to 94°]", "Ge": "3 Se (1 at 2.49 and 2 at 2.54 Å) and 2 Ge at 2.93 Å [GeSe₃, with angles of 91 and 95°]", "Se1": "3 Cr (1 at 2.55 and 2 at 2.56 Å) and 3 Na (2 at 2.96 and 1 at 3.09 Å)", "Se2": "1 Ge at 2.49 Å, 2 Cr at 2.56 Å and 2 Na at 2.89 Å", "Se3": "2 Ge at 2.54 Å, 1 Cr at 2.59 Å and 1 Na at 2.93 Å"}, "shortest_distances_of_other_pairs_Å": {"Na–Cr": 3.38, "Cr–Ge": 3.62, "Cr–Cr": 3.69, "Na–Na": 3.75}, "lowest_mixture_of_other_formulas": [{"formula": "NaCrSe2", "space_group": "R-3m", "share_of_atoms": 0.444, "formation_energy_eV_per_atom": -1.103, "structure_is_from": "the Materials Project"}, {"formula": "CrGeSe3", "space_group": "R-3", "share_of_atoms": 0.278, "formation_energy_eV_per_atom": -0.576, "structure_is_by_analogy": true}, {"formula": "NaGeSe2", "space_group": "P-1", "share_of_atoms": 0.222, "formation_energy_eV_per_atom": -0.75, "structure_is_by_analogy": true}, {"formula": "Ge", "share_of_atoms": 0.056}], "energy_above_that_mixture_meV_per_atom": 17}, "structure": {"cell": {"a": 6.847, "b": 3.754, "c": 10.788, "beta": 101.73}, "sites": [["Na", "2e", 0.0431, 0.25, 0.1613], ["Cr", "2e", 0.5457, 0.25, 0.1506], ["Ge", "2e", 0.3796, 0.25, 0.5568], ["Se", "2e", 0.2804, 0.25, 0.9468], ["Se", "2e", 0.6351, 0.25, 0.7568], ["Se", "2e", 0.8079, 0.25, 0.3603]], "relaxed_in": "r²SCAN+rVV10", "before_relaxation": {"source": "a calculated one from the Alexandria database", "space_group": "P2_1/m", "cell": {"a": 7.007, "b": 3.797, "c": 11.026, "beta": 101.23}, "sites": [["Na", "2e", 0.039, 0.25, 0.1596], ["Cr", "2e", 0.5418, 0.25, 0.1485], ["Ge", "2e", 0.3891, 0.25, 0.5633], ["Se", "2e", 0.2879, 0.25, 0.9471], ["Se", "2e", 0.6375, 0.25, 0.7618], ["Se", "2e", 0.7951, 0.25, 0.3531]]}}, "notes_on_the_results": {"notes": ["Another state ties with parallel spins, which are shown by convention.", "Through its 6 Se, Na shares faces with 2 Cr, edges with 4 Na, and corners with 8 Cr and 4 Ge. Through its 6 Se, Cr shares faces with 2 Na, edges with 4 Cr and 2 Ge, and corners with 8 Na. Through its 3 Se, Ge shares edges with 2 Cr, and corners with 4 Na and 2 Ge (Ge–Se–Ge 95°).", "The strongest bonds, judged by their lengths, form layers, and the shortest contact between those is Ge–Ge at 2.93 Å.", "The formation energy is relative to bcc Na, antiferromagnetic bcc Cr, diamond Ge and trigonal Se.", "The magnetic order is undecided, since the lowest states are too close to rank with confidence.", "The gap depends on the order: in r²SCAN+rVV10 and on the same k-points, another state, with opposed spins and no net moment, has a gap that is 0.15 eV wider.", "The band gap is indirect, from a point near k = (0.01, 0.09, −0.01) to a point near k = (0, 0.25, 0). At their nearest, the two edges' k-points lie 0.28 Å⁻¹ apart. Both edges of the gap belong to the majority spin. The least direct gap within one spin lies at a point near k = (0.18, 0.03, −0.08). Here k is in the reciprocal axes of the conventional cell."]}, "run_times": {"relaxation_and_ground_state": ["The learned potential PET-OMat, first guess at the structure, which DFT may not use (12 atoms): 13 s on 4 vCPUs (AMD EPYC).", "r²SCAN+rVV10 single point, 2 runs (12 atoms): 11 s (36 k-points, spin-polarised) and 16 s (80 k-points, light settings) on 4 vCPUs.", "r²SCAN+rVV10 single point, 16 runs (spin-polarised): from 7 s (12 atoms, 80 k-points, light settings) to 40 s (48 atoms, 24 k-points, light settings) on 16 vCPUs, summing to 4.5 min.", "r²SCAN+rVV10 relaxation, 4 runs (spin-polarised): from 23 s (12 atoms, 160 k-points, 2 steps) to 49 s (24 atoms, 80 k-points, 2 steps) on 16 vCPUs (Intel Xeon), summing to 2.1 min.", "r²SCAN+rVV10 single point with band energies, 3 runs (12 atoms, 160 k-points, spin-polarised): from 18 s (bands at 39 k-points) to 32 s (bands at 154 k-points) on 16 vCPUs (Intel Xeon), summing to 80 s.", "Together these used 2.1 vCPU-hours."]}}